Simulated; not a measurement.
{"formula": "MnSe", "space_group": "Fm-3m", "property": "refractive index and optical absorption", "method": {"name": "r²SCAN by independent particles, moved to HSE06's gap, without excitons, local fields, phonons or spin–orbit coupling", "program": "dft", "known_error": "We have no test on magnets, and in our tests on 54 other crystals with direct gaps over 1.2 eV, it missed the refractive index measured below the gap by 3% on average."}, "notes": ["In a magnet one shift for all transitions is crude, and those within an ion's own shell, which colour many such crystals, are missing. Its magnetic order, with its orbitals, has less symmetry than the given structure, and so adds to any difference between polarisations. Domains, or warmth, would average that part out.", "The onsets share the error of HSE06's gap. In our tests on eight chalcogenides of divalent manganese, HSE06 missed the measured gap by 0.3 eV on average, and was about 1 eV too narrow in the one oxide.", "The remaining notes are on the crystal's structure and ground state.", "A real form can lie above another if it is made at high pressure or temperature. DFT can also misrank two forms, as r²SCAN puts rutile above anatase, and hcp Co above bcc.", "The competing phase MnSe in space group F-43m has its ions in tetrahedra, and isn't the usual form, which is rock salt.", "r²SCAN can choose the wrong magnetic order, or give one to a crystal that really has none."], "caution": "Some of these results are doubtful; see the notes after them.", "structure": {"cell": {"a": 5.423}, "sites": [["Mn", "4a", 0, 0, 0], ["Se", "4b", 0.5, 0.5, 0.5]], "relaxed_in": "r²SCAN", "starting_structure": "a measured one from the Crystallography Open Database"}, "values": {"refractive_index_at_long_wavelengths": 2.81, "electronic_permittivity": 7.87, "refractive_index_at_589_nm": 3.03, "abbe_number": null, "onset_of_direct_absorption_at_1_per_μm_eV": 3.08, "onset_above_band_gap_eV": 0.77, "onset_of_direct_absorption_at_10_per_μm_eV": 3.27, "direct_absorption_at_589_nm_per_μm": 0, "efficiency_of_an_ideal_solar_cell_0.5_μm_thick_by_direct_absorption_percent": 2.6}, "measured": ["The measured optical gap is 2.5 eV, at an unstated temperature, by optical measurements, on a film, taken here to be of the form with space group Fm-3m (Siol et al., Science Advances, 2018).", "A measured optical gap includes the effect of vibrations, which usually narrow it, by as much as 1 eV in the widest gaps. The exciton's binding lowers it too, and only some calculations include that. It can lie above a calculated one where the gap is indirect or forbidden, or where it is read from a Tauc plot, which depends on the kind of transition that is assumed.", "Measured: electronic permittivity 8 (α, between 0.1 and 1.0 eV, infrared reflectivity dispersion analysis).", "Measured: refractive index 3.12 (at 589 nm)."], "ground_state": {"method": "r²SCAN", "program": "dft", "energy_above_hull_meV_per_atom": 40, "magnetic_order": "antiferromagnetic"}, "notes_on_the_results": {"notes": ["Every transition is moved up by 1.04 eV, which makes the least direct gap 3.07 eV, as in HSE06. The band gap in HSE06 is 2.31 eV, and without phonons nothing is absorbed between the two.", "The transition across r²SCAN's least direct gap is allowed: its Kane energy 2|p|²/m is 2.45 eV, as a mean over polarisations. That is summed over the 2 transitions within about 0.03 eV of the lowest. Another strong transition lies only 0.04 eV higher, and isn't counted.", "Some polarisation reaches 1 per μm at 3.07 eV, and at 3.44 eV all of them do, a spread of 0.37 eV.", "Up to 10 eV, the mean ε₂, smoothed, has peaks of 14 at 5.2 eV and 11 at 6.9 eV.", "The mean index rises by 0.2090 from 656 to 486 nm, for an Abbe number of 9.7, which doesn't count, since with phonons the crystal would absorb some of that light across its indirect gap.", "Sunlight (AM1.5G) offers 8.8 mA/cm² above the band gap of 2.31 eV, of which a film 500 nm thick on a mirror, with no reflection at its front, absorbs 1.5 by direct transitions. With only the radiative loss of a perfect absorber with that gap, a film's efficiency would be 2.6%. With so indirect a gap a real film also absorbs with a phonon's help, as silicon does, and could be far more efficient.", "The order of its spins splits polarisations that the given structure makes alike, so the spread of the onsets is unsure, and the birefringence may owe something to that order.", "The remaining notes are on the crystal's structure and ground state.", "The crystal lies 40 meV per atom above another structure of this formula, a measured one (COD 1010117) in space group F-43m.", "Without a U, the gap in r²SCAN of a compound with moments on an open d shell can be several times too narrow."]}, "run_times": {"this_property": ["HSE06 single point with band energies (4 atoms, 108 k-points, bands at 4 k-points, spin-polarised): 13 s on 16 vCPUs (AMD EPYC).", "r²SCAN single point with independent-particle optics, 2 runs (4 atoms, 500 k-points, spin-polarised): 16 s (1 k-point for the optics, 18 empty bands) and 21 min (27 empty bands) on 4 vCPUs (Intel Xeon).", "Together these used 90 vCPU-minutes."]}}